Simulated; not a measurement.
{"formula": "Fe2Al", "space_group": "I4_1/amd", "property": "orbital make-up of the electronic states", "method": {"name": "r²SCAN, with Löwdin's projections of the states", "program": "our DFT code", "known_error": "In our tests on 61 crystals, our DFT code and VASP agreed within 0.05 eV on a centre and 1 point on a share nine times in ten, but another choice of orbitals often changes a share by 10 to 60% of itself, and typically moves a centre by 0.1 eV, or by 0.3 for an early metal's d and 0.7 for a metal's p."}, "notes": ["Our DFT code projects the states on free atoms' orbitals, made orthogonal by Löwdin's method, and our own script averages over energy, so counts and shares are approximate.", "A shell's centre is the mean energy of the middle 80% of its filled states, over all its element's atoms, and its marks are the means around their 10% and 90% points. Its count includes its share of the bonds, so a formally empty shell has one too.", "Energies are from the Fermi level, and states are counted down to −12 eV, or −17 for Al 3p. A shell may have gaps between its marks, so its centre is a mean and needn't be a level. Weight in a distant band can pull a mark far out, and the centre too.", "Densities of states are of both spins, and are converged to about 5%, except beside narrow peaks and in dips. Those at the Fermi level are averaged over about 0.1 eV, so beside a steep edge they take in its tail.", "The rest of the states lies in shells that aren't named, such as most elements' outer s, or in no orbital, as between the atoms. Most metals' empty p shells aren't projected on, so their neighbours' counts and shares take in part of that weight.", "The remaining notes are on the crystal's structure and ground state.", "r²SCAN puts the magnetic metals Cr, Fe and Co too low in energy beside many of their compounds, so one that has been made can seem unstable, most of all where that element is among its competing phases.", "r²SCAN can give a metal moments that are too large, or that the real one lacks, and can choose the wrong order."], "values": {"filled_shells": {"Fe 3d": {"electrons_per_atom": 6.8, "centre_eV": -2.86, "lower_mark_eV": -4.8, "upper_mark_eV": -1.0}, "Al 3p": {"electrons_per_atom": 2.6, "centre_eV": -4.1, "lower_mark_eV": -7.6, "upper_mark_eV": -1.1}}, "states_at_the_fermi_level_per_eV_per_atom": 0.47, "mean_states_per_eV_per_atom_in_ranges_from_the_fermi_level": {"−1.5 to 0 eV": 0.66, "−0.3 to 0 eV": 0.44, "0 to 0.3 eV": 0.64, "0 to 1.5 eV": 0.83}, "shares_at_the_fermi_level_percent": {"Fe 3d": 70, "Al 3p": 19, "the rest": 11}, "states_at_the_fermi_level_per_eV_per_atom_of_its_element": {"Fe 3d": 0.5, "Al 3p": 0.27}}, "structure": {"origin_choice": 2, "cell": {"a": 3.633, "c": 22.664}, "sites": [["Fe", "8e", 0, 0.25, 0.1253], ["Fe", "8e", 0, 0.25, 0.2915], ["Al", "8e", 0, 0.25, 0.7941]], "relaxed_in": "r²SCAN", "starting_structure": "a calculated one from the Alexandria database"}, "ground_state": {"method": "r²SCAN", "program": "our DFT code", "energy_above_hull_meV_per_atom": 48, "magnetic_order": "ferromagnetic"}, "notes_on_the_results": {"notes": ["Within 1.5 eV of the Fermi level the density of states, per eV and atom and averaged over about 0.1 eV, is highest (1.19) at +1.40 eV. Within 1.5 eV of the Fermi level it is lowest (0.42) at −0.10 eV.", "The remaining notes are on the crystal's structure and ground state.", "The crystal lies 48 meV per atom above another structure of this formula, one from Alexandria in space group P-3m1."]}, "run_times": {"this_property": ["Our DFT code, r²SCAN single point with density of states (12 atoms, 10×10×10 k-mesh, 18×18×18 k-mesh for the density of states, spin-polarised): 81 s on 16 vCPUs (AMD EPYC)."]}}